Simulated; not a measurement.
{"formula": "Cs3NaCr2Cl9", "space_group": "P-3m1", "property": "relaxed structure and formation energy", "method": {"name": "r²SCAN+U+rVV10 (U = 1 eV on Cr)", "program": "dft", "known_error": "On oxides and halides with a U in our tests, it missed measured formation enthalpies by 0.03 eV per atom and volumes by 2% on average. Its competing phases and elements may have used any of our builds. Put on one zero, their energies agreed within 0.13 meV per atom in nine of ten, but about one magnetic run in fifty ended in another state."}, "notes": ["A learned potential took the relaxation's first steps, and DFT finished it. No distortion of lower symmetry was looked for, except any that an order of spins or orbitals brings, so the crystal may be unstable against one.", "The hull is built from a list of measured and predicted phases of these elements, in the same method. Most of those were relaxed by a learned potential and then loosely by DFT, which in a few left the potential's cell as it was.", "The energies of the metals with a U, and of O₂, F₂ and Cl₂, each have a shift that is fitted to measured formation enthalpies.", "A label such as Cs1 counts that element's sites, in the structure's order.", "The formation energy is relative to bcc Cs, bcc Na, Cr's fitted energy and Cl₂'s fitted energy.", "Our list of phases has no other structure of this formula, so none was compared.", "In our tests on five chlorides and bromides, the gap in r²SCAN with a U was up to 1.5 eV too narrow.", "r²SCAN+U+rVV10 can choose the wrong magnetic order, or give one to a crystal that really has none."], "caution": "Some of these results are doubtful; see the notes after them.", "structure": {"cell": {"a": 7.159, "c": 8.832}, "sites": [["Cs", "1a", 0, 0, 0], ["Cs", "2d", "1/3", "2/3", 0.3403], ["Na", "1b", 0, 0, 0.5], ["Cr", "2d", "1/3", "2/3", 0.8375], ["Cl", "3e", 0.5, 0, 0], ["Cl", "6i", 0.1754, 0.8246, 0.6845]], "relaxed_in": "r²SCAN+U+rVV10 (U = 1 eV on Cr)", "before_relaxation": {"source": "a calculated one from the Alexandria database", "space_group": "P-3m1", "cell": {"a": 7.294, "c": 9.01}, "sites": [["Cs", "1a", 0, 0, 0], ["Cs", "2d", "1/3", "2/3", 0.3384], ["Na", "1b", 0, 0, 0.5], ["Cr", "2d", "1/3", "2/3", 0.8385], ["Cl", "3e", 0.5, 0, 0], ["Cl", "6i", 0.1778, 0.8222, 0.6884]]}}, "values": {"formation_energy_eV_per_atom": -1.901, "energy_above_hull_meV_per_atom": 23, "band_gap_eV": 0.26, "gap_is_direct": true, "least_direct_gap_eV": 0.26, "density_g_per_cm3": 3.58, "volume_Å3_per_atom": 26.14, "magnetic_order": "ferromagnetic", "kind_of_order_is_decided_in_this_method": true, "net_moment_μB_per_formula_unit": 7.0, "dimensions_of_bonding": 3, "is_polar": false, "nearest_neighbours_Å": {"Cr–Cl": 2.38, "Na–Cl": 2.72, "Cs–Cl": 3.53}, "neighbours": {"Cs1": "12 Cl (6 at 3.53 and 6 at 3.58 Å) [CsCl₁₂ cuboctahedron]", "Cs2": "12 Cl (6 at 3.59, 3 at 3.62 and 3 at 3.65 Å) [CsCl₁₂ cuboctahedron]", "Na": "6 Cl at 2.72 Å [NaCl₆ octahedron]", "Cr": "6 Cl (3 at 2.38 and 3 at 2.52 Å) [CrCl₆ octahedron]", "Cl1": "2 Cr at 2.52 Å (180° apart) and 4 Cs (2 at 3.58 and 2 at 3.65 Å)", "Cl2": "1 Cr at 2.38 Å, 1 Na at 2.72 Å and 4 Cs (1 at 3.53, 2 at 3.59 and 1 at 3.62 Å)"}, "lowest_mixture_of_other_formulas": [{"formula": "Cs2NaCrCl6", "space_group": "Fm-3m", "share_of_atoms": 0.667, "formation_energy_eV_per_atom": -1.986, "structure_is_from": "the Materials Project"}, {"formula": "CsCrCl3", "space_group": "C2/c", "share_of_atoms": 0.333, "formation_energy_eV_per_atom": -1.8, "structure_is_from": "the Materials Project"}], "energy_above_that_mixture_meV_per_atom": 23}, "notes_on_the_results": {"notes": ["Through its 6 Cl, Na shares corners with 6 Cr. Through its 6 Cl, Cr shares corners with 3 Na and 3 Cr (Cr–Cl–Cr 180°). That count leaves out Cs.", "In its magnetic order, a distortion strains the crystal by up to 0.9% and shifts atoms by up to 0.05 Å, which is averaged out in the structure that is given. Before that averaging, Cr has 6 Cl at 2.34 to 2.54 Å.", "Occupations of the d shells' natural orbitals, out of 1 for each spin, with U = 1 eV on Cr: Cr, majority 0.99 × 3, 0.67, 0.32 and minority 0.19, 0.15, 0.07, 0.06 × 2.", "The electrons with a U may settle in several states, and this is the lowest that a search found in this cell.", "The band gap is direct, at L. Both edges of the gap belong to the majority spin."]}, "run_times": {"relaxation_and_ground_state": ["The learned potential PET-OMat, first guess at the structure, which DFT may not use (15 atoms): 11 s on 4 vCPUs (AMD EPYC).", "r²SCAN+U+rVV10 single point (15 atoms, 36 k-points, spin-polarised): 65 s on 4 vCPUs (Intel Xeon).", "r²SCAN+U+rVV10 single point, 2 runs (30 atoms, spin-polarised, light settings): 25 s (18 k-points) and 35 s (24 k-points) on 16 vCPUs (Intel Xeon).", "r²SCAN+U+rVV10 search for the lowest filling of the orbitals, 3 runs (15 atoms, 9 k-points, spin-polarised, light settings): 26 s to 6.2 min each on 4 vCPUs (Intel Xeon), summing to 7.1 min.", "r²SCAN+U+rVV10 single point, 7 runs (15 atoms, spin-polarised): from 14 s (18 k-points, light settings) to 59 s (36 k-points) on 4 vCPUs (Intel Xeon), summing to 4.5 min.", "r²SCAN+U+rVV10 single point, 18 runs (spin-polarised): from 5 s (15 atoms, 36 k-points, light settings) to 27 s (30 atoms, 18 k-points, light settings) on 16 vCPUs, summing to 4.2 min.", "r²SCAN+U+rVV10 relaxation, 9 runs (spin-polarised): from 12 s (15 atoms, 48 k-points, 4 steps) to 3.0 min (30 atoms, 24 k-points, 8 steps) on 16 vCPUs, summing to 10 min.", "r²SCAN+U+rVV10 single point with band energies, 2 runs (15 atoms, 120 k-points, spin-polarised): 23 s (bands at 5 k-points) and 91 s (bands at 89 k-points) on 16 vCPUs (Intel Xeon).", "Together these used 5.5 vCPU-hours."]}}